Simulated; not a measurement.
{"formula": "SrNiHf2N4", "space_group": "Cmcm", "property": "relaxed structure and formation energy", "method": {"name": "r²SCAN", "program": "dft", "known_error": "On magnetic metals in our tests, it missed measured formation enthalpies by 0.08 eV per atom and volumes by 2% on average. Its competing phases and elements may have used any of our builds. Put on one zero, their energies agreed within 0.13 meV per atom in nine of ten, but about one magnetic run in fifty ended in another state."}, "notes": ["A learned potential took the relaxation's first steps, and DFT finished it. No distortion of lower symmetry was looked for, except any that an order of spins or orbitals brings, so the crystal may be unstable against one.", "The values with spin–orbit coupling rest on a further run, with no atom moved and the spins started along c. All the others leave it out.", "The hull is built from a list of measured and predicted phases of these elements, in the same method. Most of those were relaxed by a learned potential and then loosely by DFT, which in a few left the potential's cell as it was.", "In our tests the cohesive energies of 22 transition metals missed by 0.4 eV per atom on average, and a compound carries its elements' errors in proportion.", "The states at the Fermi level are averaged over about 0.1 eV.", "A label such as N1 counts that element's sites, in the structure's order.", "Our list of phases has no other structure of this formula, so none was compared.", "r²SCAN can give a metal moments that are too large, or that the real one lacks, and can choose the wrong order."], "caution": "Some of these results are doubtful; see the notes after them.", "structure": {"cell": {"a": 3.284, "b": 11.01, "c": 11.249}, "sites": [["Sr", "4c", 0, 0.1008, 0.25], ["Ni", "4c", 0, 0.8316, 0.25], ["Hf", "8f", 0, 0.3655, 0.0525], ["N", "4a", 0, 0, 0], ["N", "4c", 0, 0.4213, 0.25], ["N", "8f", 0, 0.2587, 0.6043]], "relaxed_in": "r²SCAN", "before_relaxation": {"source": "a calculated one from the Alexandria database", "space_group": "Cmcm", "cell": {"a": 3.259, "b": 11.106, "c": 11.252}, "sites": [["Sr", "4c", 0, 0.106, 0.25], ["Ni", "4c", 0, 0.8384, 0.25], ["Hf", "8f", 0, 0.366, 0.0519], ["N", "4a", 0, 0, 0], ["N", "4c", 0, 0.4247, 0.25], ["N", "8f", 0, 0.2598, 0.6055]]}}, "values": {"formation_energy_eV_per_atom": -1.345, "energy_above_hull_meV_per_atom": 31, "cohesive_energy_eV_per_atom": 6.14, "band_gap_eV": 0.0, "states_at_fermi_level_per_eV_per_atom": 0.12, "unenhanced_sommerfeld_coefficient_mJ_per_K2_per_mol_of_atoms": 0.29, "density_g_per_cm3": 9.14, "volume_Å3_per_atom": 12.71, "magnetic_order": "antiferromagnetic", "kind_of_order_is_decided_in_this_method": true, "net_moment_μB_per_formula_unit": 0.0, "formation_energy_with_spin_orbit_eV_per_atom": -1.342, "band_gap_with_spin_orbit_eV": 0.0, "states_at_fermi_level_with_spin_orbit_per_eV_per_atom": 0.12, "dimensions_of_bonding": 3, "is_polar": false, "nearest_neighbours_Å": {"Ni–N": 1.92, "Hf–N": 2.12, "Sr–N": 2.57}, "neighbours": {"Sr": "8 N (2 at 2.57, 4 at 2.79 and 2 at 3.02 Å) and 3 Ni (1 at 2.96 and 2 at 3.03 Å) [1 more N at 3.53 Å]", "Ni": "4 N at 1.92 Å and 4 Hf at 2.79 Å [NiN₄ tetrahedron, angles 106 to 118°]", "Hf": "6 N at 2.12 to 2.31 Å, 2 Ni at 2.79 Å and 5 Hf (1 at 3.19, 2 at 3.25 and 2 at 3.28 Å) [HfN₆ octahedron, angles 83 to 98°]", "N1": "4 Hf at 2.29 Å and 2 Sr at 3.02 Å", "N2": "2 Ni at 1.92 Å (118° apart), 2 Hf at 2.31 Å and 2 Sr at 2.57 Å", "N3": "1 Ni at 1.92 Å, 3 Hf (1 at 2.12 and 2 at 2.21 Å) and 2 Sr at 2.79 Å"}, "shortest_distances_of_other_pairs_Å": {"Sr–Sr": 3.28, "Ni–Ni": 3.28, "Sr–Hf": 3.66}, "lowest_mixture_of_other_formulas": [{"formula": "SrHf4N6", "space_group": "Cmcm", "share_of_atoms": 0.688, "formation_energy_eV_per_atom": -1.823, "structure_is_from": "Alexandria"}, {"formula": "SrN2", "space_group": "I4/mmm", "share_of_atoms": 0.188, "formation_energy_eV_per_atom": -0.654, "structure_is_from": "the Materials Project"}, {"formula": "Ni", "share_of_atoms": 0.125}], "energy_above_that_mixture_meV_per_atom": 31}, "notes_on_the_results": {"notes": ["Through its 8 N, Sr shares faces with 2 Sr, edges with 3 Ni and 10 Hf, and corners with 2 Sr, 2 Ni and 4 Hf. Through its 4 N, Ni shares edges with 3 Sr and 4 Hf, and corners with 2 Sr, 2 Ni (Ni–N–Ni 118°) and 2 Hf. Through its 6 N, Hf shares edges with 5 Sr, 2 Ni and 5 Hf, and corners with 2 Sr, 1 Ni and 3 Hf (Hf–N–Hf 149 to 180°).", "The formation energy is relative to fcc Sr (ferromagnetic in r²SCAN, unlike the real metal; the moments lower that metal by about 8 meV per Sr atom), ferromagnetic fcc Ni, hcp Hf and N₂ molecules.", "Its electrons could fill whole bands, but these overlap the next by at least 1.32 eV.", "Without a U, r²SCAN may turn an insulating nitride with moments into a metal: in our tests HSE06 opened a gap of over 0.3 eV in 12 of 40 such metals."]}, "run_times": {"relaxation_and_ground_state": ["The learned potential PET-OMat, first guess at the structure, which DFT may not use (16 atoms): 9 s on 4 vCPUs (Intel Xeon).", "r²SCAN single point, 2 runs (16 atoms): 12 s (192 k-points, light settings) and 15 s (48 k-points, spin-polarised) on 4 vCPUs (AMD EPYC).", "r²SCAN single point, 15 runs (spin-polarised): from 12 s (16 atoms, 192 k-points, light settings) to 3.4 min (64 atoms, 144 k-points) on 16 vCPUs, summing to 12 min.", "r²SCAN relaxation, 4 runs (spin-polarised): from 36 s (32 atoms, 108 k-points, 6 steps) to 2.2 min (64 atoms, 48 k-points, 7 steps) on 16 vCPUs, summing to 4.2 min.", "r²SCAN single point with band energies (16 atoms, 576 k-points, bands at 206 k-points, spin-polarised): 75 s on 16 vCPUs (AMD EPYC).", "r²SCAN single point with density of states (16 atoms, 96 k-points, 768-point k-mesh for the density of states, spin-polarised): 19 s on 16 vCPUs (AMD EPYC).", "r²SCAN+SOC single point with density of states (16 atoms, 96 k-points, 768-point k-mesh for the density of states): 2.1 min on 16 vCPUs (AMD EPYC).", "Together these used 5.4 vCPU-hours."]}}